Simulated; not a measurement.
{"material": "amorphous As₃₄Ge₂₉S₃₇", "nominal_atomic_percent": {"As": 34.0, "Ge": 29.0, "S": 37.0}, "how_its_cells_were_made": "A learned potential (a NEP) cooled 6 melts of about 100 atoms (starting temperature 1200 K) at 0.7 K/ps, under 0.3 GPa, and another, PET-MAD, annealed them. VASP, in r²SCAN+rVV10 without spin, then relaxed each glass's atoms and volume at 0 K. The melts were cooled under a load, which was chosen to bring six trial glasses near their measured densities. So fast a quench leaves more disorder than a real glass has, and the composition may really crystallise or unmix.", "cell": "Number 1 of 6. One cell's values scatter about the glass's.", "atoms_in_the_cell": {"As": 34, "Ge": 29, "S": 37}, "structure": {"method": "A learned potential's quench, last relaxed in r²SCAN+rVV10 by our DFT code.", "cubic_cell_side_angstrom": 13.607, "positions_angstrom": {"As": [[11.36, 5.92, 3.48], [12.22, 3.87, 10.3], [3.03, 6.29, 1.12], [0.94, 11.9, 0.21], [4.81, 10.71, 9.45], [5.68, 2.44, 10.98], [0.29, 8.53, 4.66], [12.86, 10.83, 1.7], [10.94, 4.39, 8.25], [4.93, 5.7, 11.47], [12.96, 4.62, 6.82], [11.51, 9.81, 13.42], [6.79, 10.67, 10.84], [7.31, 5.51, 8.98], [8.14, 10.83, 7.37], [2.32, 7.1, 4.87], [7.65, 8.79, 6.06], [8.38, 4.32, 11.99], [3.96, 12.55, 10.9], [10.33, 6.87, 8.63], [5.79, 2.21, 8.52], [8.88, 4.02, 0.81], [7.3, 6.46, 11.29], [4.43, 7.74, 8.52], [4.8, 5.26, 9.02], [7.12, 0.15, 9.1], [5.68, 9.05, 12.33], [1.48, 5.78, 2.95], [6.18, 0.01, 11.42], [0.98, 7.68, 1.46], [8.3, 9.42, 9.4], [1.75, 4.35, 0.1], [5.9, 12.04, 7.77], [3.94, 7.91, 10.94]], "Ge": [[3.56, 1.28, 7.96], [7.0, 3.07, 2.0], [12.5, 8.7, 11.1], [4.07, 10.9, 12.73], [10.84, 2.34, 1.12], [9.14, 5.99, 2.26], [6.01, 10.61, 1.99], [13.02, 12.47, 11.98], [3.73, 12.76, 6.59], [11.75, 3.74, 4.83], [6.87, 7.82, 8.21], [1.34, 10.76, 5.28], [4.3, 2.1, 1.22], [12.61, 7.06, 6.24], [10.72, 5.13, 11.74], [4.37, 13.06, 4.08], [12.89, 0.43, 5.3], [9.68, 2.41, 5.0], [3.3, 2.35, 11.32], [4.07, 2.64, 4.85], [5.42, 9.88, 5.73], [9.7, 12.09, 3.17], [11.32, 1.7, 11.22], [12.4, 13.03, 8.58], [4.03, 8.74, 4.0], [0.16, 6.17, 13.37], [10.8, 12.77, 5.43], [9.47, 9.49, 1.25], [6.88, 4.32, 4.12]], "S": [[0.2, 11.93, 9.94], [2.88, 2.13, 2.97], [2.55, 2.69, 6.46], [7.84, 10.95, 0.69], [8.85, 7.46, 0.61], [1.94, 10.09, 12.88], [12.16, 8.09, 8.18], [2.08, 1.48, 9.65], [7.36, 6.41, 3.52], [13.43, 1.04, 7.44], [0.39, 6.98, 11.33], [10.55, 6.97, 5.3], [9.48, 0.74, 6.44], [11.57, 11.5, 7.18], [4.83, 4.74, 4.87], [2.27, 11.11, 7.28], [5.21, 4.09, 0.91], [10.47, 7.26, 10.92], [8.15, 3.8, 5.86], [5.71, 1.21, 5.16], [13.19, 1.08, 12.25], [11.65, 12.68, 1.88], [13.18, 2.23, 3.94], [9.72, 1.44, 12.76], [0.88, 12.76, 4.33], [2.72, 10.52, 3.5], [5.15, 8.57, 1.97], [3.0, 1.16, 13.25], [9.25, 1.58, 2.94], [6.31, 11.43, 4.1], [10.62, 0.19, 9.72], [10.93, 11.59, 12.2], [11.69, 5.35, 0.13], [2.2, 4.29, 11.52], [6.25, 1.02, 1.58], [10.1, 9.71, 3.32], [4.59, 12.04, 1.0]]}}, "density": {"method": "The volume that VASP's r²SCAN+rVV10 gave after the learned potential's quench.", "known_error": "It was about 4% under the measured density in 32 chalcogenide glasses and films.", "g_per_cm3": 3.85}, "thermal_conductivity": {"method": "Calculated by the harmonic theory of Allen and Feldman, in r²SCAN+rVV10 without spin, by our plane-wave PAW DFT code. That relaxed the cell's atoms again at its volume, to 0.003 eV/Å, and found its force constants by perturbation theory, at 300 eV and Γ. They were interpolated to 4×4×4 wavevectors, with the long-ranged forces of the Born charges. A mode's diffusivity sums its couplings to the others by the heat flux, and we gave that sum's delta function a Gaussian's standard deviation of 0.56 meV, which is four spacings of the lower half of the modes. The modes have Bose–Einstein statistics, and the structure is frozen at every temperature. Anharmonicity, the long free paths of sound waves, any electrons' heat and a film's interfaces are left out.", "known_error": "It usually reads low, and it failed its check on changes. For about 35 chalcogenide glasses and films at room temperature, it gave a median of about 0.75 of the measured value, and 0.6 to 1.15 for eight in ten. Most bulk selenides read about 0.7, as did Ge₂Sb₂Te₅, the best-measured film, while one laboratory's films and two Te-rich glasses mostly read high. It followed the changes among bulk Ge–Ga–Se glasses, but among like tellurides it did worse than assuming none. Other temperatures are unchecked, and many such glasses soften or crystallise below 600 K.", "at_300_k_w_per_m_k": 0.207, "along_x_y_and_z_at_300_k_w_per_m_k": [0.177, 0.217, 0.229], "by_temperature_w_per_m_k": {"100 K": 0.174, "150 K": 0.192, "200 K": 0.2, "250 K": 0.205, "300 K": 0.207, "400 K": 0.21, "500 K": 0.212, "600 K": 0.213}}, "dielectric_response": {"method": "Perturbation theory in r²SCAN+rVV10 by our DFT code, on one shifted k-point, with the ions' part from the harmonic modes at Γ. One soft mode can dominate that part in a cell.", "known_error": "These weren't checked against measurements, and defect levels in a quenched cell's gap can inflate them. In 99 chalcogenide cells the electronic constant was a median 6% above that of a method in VASP, and the static one 9%. In this cell, the program warned that the k-points may be too few for this response.", "electronic_dielectric_constant": 8.5, "static_dielectric_constant": 11.7, "mean_born_charges_e": {"As": 0.08, "Ge": 2.22, "S": -1.81}}, "run_times": ["r²SCAN+rVV10 relaxation, perturbation theory with a field and Allen–Feldman sums in our DFT code (100 atoms): 664 s on 16 vCPUs (AMD EPYC)."]}